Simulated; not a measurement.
{"formula": "(NH4)2PtBr6", "space_group": "Fm-3m", "property": "effective masses", "method": {"name": "r²SCAN+rVV10 without spin–orbit coupling or phonons, as the bare bands' conductivity masses, averaged over each edge's carriers at 300 K", "program": "The DFT code and BoltzTraP2 26.3.1", "known_error": "We have no test on crystals of molecules, whose masses depend strongly on the functional, and whose real carriers often hop as small polarons."}, "notes": ["The distance to the next band is the least at one k-point, among the states within 0.1 eV of the edge.", "Spin–orbit coupling on its heavy atoms can change the masses markedly.", "Spin–orbit coupling splits a degenerate valence top, and in our tests on nine cubic crystals made the holes' density-of-states mass 1.8 times lighter."], "caution": "The crystal's structure or ground state is in some doubt; see the notes after the results.", "values": {"electron_mass_mₑ": 0.45, "electron_density_of_states_mass_mₑ": 0.91, "effective_density_of_conduction_states_at_300_K_per_cm3": 2.2e+19, "conduction_bottom_at": "X", "distance_to_the_next_conduction_band_eV": 1.17, "hole_mass_mₑ": 1.4, "hole_density_of_states_mass_mₑ": 5.9, "effective_density_of_valence_states_at_300_K_per_cm3": 3.6e+20, "valence_top_at": "Γ", "distance_to_the_next_valence_band_eV": 0.0}, "structure": {"cell": {"a": 10.265}, "sites": [["N", "8c", 0.25, 0.25, 0.25], ["H", "32f", 0.3077, 0.3077, 0.3077], ["Pt", "4a", 0, 0, 0], ["Br", "24e", 0.2417, 0, 0]], "relaxed_in": "r²SCAN+rVV10", "starting_structure": "a calculated one, made by putting other elements into a structure from the Materials Project or the Crystallography Open Database and relaxing it with the learned potential PET-OMat"}, "ground_state": {"method": "r²SCAN+rVV10", "program": "dft", "energy_above_hull_meV_per_atom": 0, "magnetic_order": "none"}, "notes_on_the_results": {"notes": ["Three bands meet at the valence top, to within 5 meV.", "The remaining notes are on the crystal's structure and ground state.", "In our tests on crystals of molecules, so narrow a gap in r²SCAN+rVV10 was typically 25 to 40% narrower than HSE06's."]}, "run_times": {"this_property": ["r²SCAN+rVV10 single point with band energies, 3 runs (17 atoms, 4×4×4 k-mesh): from 7 s (bands at 1 k-point) to 8 s (bands at 3 k-points) on 4 vCPUs (Intel Xeon), summing to 23 s.", "r²SCAN+rVV10 single point with band energies, 4 runs (17 atoms, 4×4×4 k-mesh): from 10 s to 17 s (both of those: bands at 320 k-points) on 16 vCPUs (Intel Xeon), summing to 57 s.", "BoltzTraP2, band interpolation and Boltzmann transport (17 atoms, 7 bands, 224 irreducible k-points): 6 s on 4 vCPUs (AMD EPYC).", "Together these used 17 vCPU-minutes."]}}